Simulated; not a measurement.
{"formula": "CsGeBr3", "space_group": "R3m", "property": "relaxed structure and ground state", "method": {"name": "rVV10", "program": "VASP 6.6.1", "in_general": "The crystal is relaxed with density functional theory in VASP, a plane-wave PAW code, using rVV10, a nonlocal van der Waals functional, with spin. DFT starts from a learned potential's guess (PET-MAD or PET-OMat) where that lies near the starting structure, and from the starting structure too where the guess goes far. A few collinear magnetic orders are tried wherever a moment survives, and the relaxation keeps the starting symmetry unless such an order lowers it. All this is at 0 K, for perfectly ordered crystals, without zero-point energy, spin–orbit coupling or a Hubbard U. VASP gives the energies, forces and stresses, and our own optimiser moves the atoms and the cell, with the stress corrected for the finite cutoff."}, "structure": {"cell": {"a": 7.885, "c": 9.825}, "sites": [["Cs", "3a", 0, 0, 0], ["Ge", "3a", 0, 0, 0.4816], ["Br", "9b", 0.1651, 0.8349, 0.3397]], "relaxed_in": "rVV10", "starting_structure": "a calculated one from the Materials Project", "before_relaxation": {"space_group": "R3m", "cell": {"a": 7.939, "c": 10.005}, "sites": [["Cs", "3a", 0, 0, 0], ["Ge", "3a", 0, 0, 0.4758], ["Br", "9b", 0.1589, 0.8411, 0.3452]]}}, "values": {"volume_Å3_per_atom": 35.26, "density_g_per_cm3": 4.19, "formation_energy_eV_per_atom": -1.169, "band_gap_eV": 0.9, "least_direct_gap_eV": 0.9, "magnetic_order": "none"}, "notes_on_the_results": {"notes": ["Relaxed CsGeBr₃: space group R3m, 5 atoms in the primitive cell, 35.26 Å³ per atom, 4.19 g/cm³", "Neighbours: Cs has 12 Br (6 at 3.94, 3 at 3.95 and 3 at 4.03 Å) [CsBr₁₂ cuboctahedron]. Ge has 6 Br (3 at 2.65 and 3 at 2.97 Å). Br has 2 Ge at 2.65 and 2.97 Å (172° apart) and 4 Cs (2 at 3.94, 1 at 3.95 and 1 at 4.03 Å).", "Formation energy: −1.169 eV per atom, from bcc Cs (space group Im-3m), Ge (space group Fd-3m) and solid Br₂ (space group Cmce).", "Magnetism: no moments survive from a start with parallel spins.", "Band gap (rVV10): 0.90 eV, direct, at the zone-boundary point k = (0, 0, 1.5). Here k is in the reciprocal axes of the conventional cell."]}, "run_times": {"this_calculation": ["VASP, rVV10 single point (5 atoms, 32 k-points, spin-polarised, light settings): 26 s on 16 vCPUs (Intel Xeon).", "The learned potential PET-OMat, finite-difference Hessian to precondition DFT's relaxation, 2 runs (5 atoms): 9 to 12 s each on 4 vCPUs (AMD EPYC).", "VASP, rVV10 relaxation, 2 runs (5 atoms): 96 s (108 k-points, 4 steps) and 98 s (32 k-points, 6 steps) on 16 vCPUs.", "VASP, rVV10 single point with band energies (5 atoms, 54 k-points, bands at 87 k-points): 54 s on 16 vCPUs (AMD EPYC).", "Together these used 74 vCPU-minutes."]}}